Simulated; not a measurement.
{"formula": "LaSc2Co9", "space_group": "R-3m", "property": "plasma frequency and Fermi velocity", "method": {"name": "r²SCAN", "program": "The DFT code and BoltzTraP2 26.3.1", "known_error": "In our tests on 28 metals, its plasma frequencies missed the measured ones by 13% in the median and were mostly too high, most of all in the magnets Fe and FeSn, at 1.7 and 2.6 times the measured."}, "notes": ["BoltzTraP2 interpolated the bands from 968 irreducible k-points. The sums over the Fermi surface are at 300 K, without spin–orbit coupling. The plasma frequency is Drude's, unscreened. All electrons are taken to have one mean free path λ, which isn't calculated. Correlations that make electrons heavier are left out.", "These are the figures of the magnetic order that is given, and can change much with that order.", "The remaining notes are on the crystal's structure and ground state.", "r²SCAN puts the magnetic metals Cr, Fe and Co too low in energy beside many of their compounds, so one that has been made can seem unstable, most of all where that element is among its competing phases.", "r²SCAN can give a metal moments that are too large, or that the real one lacks, and can choose the wrong order."], "structure": {"cell": {"a": 4.988, "c": 23.505}, "sites": [["La", "3a", 0, 0, 0], ["Sc", "6c", 0, 0, 0.1439], ["Co", "3b", 0, 0, 0.5], ["Co", "6c", 0, 0, 0.3294], ["Co", "18h", 0.1663, 0.8337, 0.2478]], "relaxed_in": "r²SCAN", "starting_structure": "a calculated one from the Alexandria database"}, "values": {"plasma_frequency_eV": 2.89, "rms_fermi_velocity_1e5_m_per_s": 2.1, "resistivity_times_mean_free_path_1e-16_ohm_m2": 16.4, "lowest_plasma_frequency_eV": 2.62, "highest_plasma_frequency_eV": 3.36, "resistivity_times_mean_free_path_along_best_axis_1e-16_ohm_m2": 13.9, "resistivity_times_mean_free_path_along_worst_axis_1e-16_ohm_m2": 18.0, "spin_polarisation_of_current_percent": 54}, "ground_state": {"method": "r²SCAN", "program": "dft", "energy_above_hull_meV_per_atom": 40, "magnetic_order": "ferromagnetic"}, "notes_on_the_results": {"notes": ["The plasma frequency is 2.62 eV in the ab plane and 3.36 along c, with a root mean square of 2.89.", "The resistivity times λ is 18.0 × 10⁻¹⁶ Ω m² in the ab plane and 13.9 along c, with a harmonic mean of 16.4.", "The mean plasma frequency is 2.53 eV for the majority spin and 1.39 eV for the minority spin, which add in squares. In these sums the two spins have 0.19 and 0.83 states per eV and atom, with root-mean-square velocities of 4.22 and 1.12 × 10⁵ m/s. With one relaxation time, the current's spin polarisation is 54%, in favour of the majority spin."]}, "run_times": {"this_property": ["r²SCAN single point with band energies, 10 runs (12 atoms, 500 k-points, spin-polarised): from 18 s (bands at 58 k-points) to 62 s (bands at 320 k-points) on 16 vCPUs (AMD EPYC), summing to 5.5 min.", "BoltzTraP2, band interpolation and Boltzmann transport, 4 runs (12 atoms): from 6 s (21 bands, 58 irreducible k-points) to 16 s (22 bands, 968 irreducible k-points) on 4 vCPUs (AMD EPYC), summing to 41 s.", "Together these used 90 vCPU-minutes."]}}